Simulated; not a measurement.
{"series": "Cu(dmap)2* → Cu(CH3N(CH3)CH2CH(CH2)O)(dmap)* + H* (dmap is 1-dimethylamino-2-propoxide, C5H12NO) on θ-CuAl₂(001)", "what_changes": "the layer that covers the face", "about": "These values are gathered from the members' own records, and the series may have further members that aren't given here. A pair of members is compared in the methods that have both. The methods disagree on it if two put it in opposite orders, each by more than any stated margin, and it's otherwise too close to tell if one is within that margin. Signs are counted likewise. A percentage is null where the mean size is within the margin. Agreement between methods doesn't show that they're right.", "quantities": [{"quantity": "the top above the free molecule, in eV", "methods_and_checks": ["Plane-wave PAW DFT. rev-vdW-DF2 made the structures and vibrations, from starts that learned potentials proposed, and r²SCAN+rVV10, optB88-vdW and RPBE are single points on those structures. optB88-vdW is close kin to rev-vdW-DF2, so their agreement shows little. RPBE has no dispersion, so it binds large fragments too weakly, to the slab and to each other. A star marks what is adsorbed. Energies are electronic, with no zero-point energy unless they say so. PET-MAD ran with D3 dispersion. A covered cell keeps its whole layer, and no barrier to getting through that is counted. Against 15 barriers of small molecules on Ru, Rh, Ir and NiAl, derived from measurements (three are those of functionals that match molecular beams, one of them RPBE), the mean absolute error was 0.41 eV (46% of the mean size) in rev-vdW-DF2, 0.50 (55%) in r²SCAN+rVV10, 0.35 (39%) in optB88-vdW and 0.16 (18%) in RPBE. On average rev-vdW-DF2 put the 7 from the gas 0.56 eV (77%) too low, the 5 splittings on the surface 0.29 eV (31%) too low and the 3 recombinations 0.28 eV (22%) too high. In rev-vdW-DF2, 29 differences between them of over 0.2 eV (0.87 on average) were 58% off, and 86% had the right sign. So rev-vdW-DF2 missed our pass mark (0.2 eV and 25%, with differences under 50% off and 85% right in sign). RPBE met it. Trends between faces are barely tested. No measured case had a halogen, a precursor or a large ligand, or was on Mo or a silicide. That check is of clean faces. Among spectators only two values were checked, water's binding among O on Ru and CO's barrier to burning among O on Rh (with 0.44 of a layer, against the measured 0.5), and the mean absolute error was 0.18 eV (20% of the mean size) in rev-vdW-DF2, 0.33 (37%) in r²SCAN+rVV10, 0.18 (21%) in optB88-vdW and 0.27 (30%) in RPBE. These are too few for a pass."], "members": [{"member": "none", "rev-vdW-DF2": -2.99, "r²SCAN+rVV10": -3.1, "optB88-vdW": -3.16, "RPBE": -0.86}, {"member": "dmap*, 2 in the cell, or 1.1 a nm² (dmap is 1-dimethylamino-2-propoxide, C5H12NO)", "note": "Its own record lists doubts.", "rev-vdW-DF2": -2.54, "r²SCAN+rVV10": -2.42, "optB88-vdW": -2.87, "RPBE": 0.17}, {"member": "dmap*, 3 in the cell, or 1.6 a nm² (dmap is 1-dimethylamino-2-propoxide, C5H12NO)", "note": "Its own record lists doubts. ", "rev-vdW-DF2": -1.44, "r²SCAN+rVV10": -1.3, "optB88-vdW": -1.88, "RPBE": 1.15}, {"member": "C2H5*, 5 in the cell, or 2.7 a nm²", "note": "Its own record lists doubts.", "rev-vdW-DF2": -3.2, "r²SCAN+rVV10": -3.55, "optB88-vdW": -3.52, "RPBE": 0.02}, {"member": "CH3CH(CH2)CH3*, 5 in the cell, or 2.7 a nm² (CH3CH(CH2)CH3 is isobutyl, C4H9)", "note": "Its own record lists doubts. ", "rev-vdW-DF2": -2.3, "r²SCAN+rVV10": -2.66, "optB88-vdW": -2.71, "RPBE": 1.75}, {"member": "CH3*, 7 in the cell, or 3.8 a nm²", "note": "Its own record lists doubts. ", "rev-vdW-DF2": -3.06, "r²SCAN+rVV10": -3.36, "optB88-vdW": -3.3, "RPBE": 0.12}, {"member": "C2H5*, 10 in the cell, or 5.5 a nm²", "note": "Its own record lists doubts. ", "rev-vdW-DF2": 0.55, "r²SCAN+rVV10": 0.44, "optB88-vdW": 0.23, "RPBE": 4.52}, {"member": "CH3*, 10 in the cell, or 5.5 a nm²", "note": "Its own record lists doubts. ", "rev-vdW-DF2": -1.97, "r²SCAN+rVV10": -2.12, "optB88-vdW": -2.26, "RPBE": 1.27}, {"member": "Al*, 29 in the cell, or 15.9 a nm²", "note": "On the lowest proposed path DFT couldn't converge this step's saddle, so the barrier is only an estimate, which may be too high or too low. Its own record lists doubts.", "r²SCAN+rVV10": -2.37, "optB88-vdW": -2.35, "RPBE": -0.07}, {"member": "H*, 30 in the cell, or 16.4 a nm²", "note": "Its own record lists doubts. ", "rev-vdW-DF2": -1.4, "r²SCAN+rVV10": -1.92, "optB88-vdW": -1.5, "RPBE": 1.79}, {"member": "Cu*, 40 in the cell, or 21.9 a nm²", "note": "Its own record lists doubts. ", "rev-vdW-DF2": -2.43, "r²SCAN+rVV10": -3.05, "optB88-vdW": -2.52, "RPBE": 0.14}]}]}